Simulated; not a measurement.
{"formula": "Sn5Te6", "space_group": "R-3m", "property": "plasma frequency and Fermi velocity", "method": {"name": "r²SCAN+rVV10", "program": "The DFT code and BoltzTraP2 26.3.1", "known_error": "In our tests on 28 metals, its plasma frequencies missed the measured ones by 13% in the median and were mostly too high, most of all in the magnets Fe and FeSn, at 1.7 and 2.6 times the measured."}, "notes": ["BoltzTraP2 interpolated the bands from 1260 irreducible k-points. The sums over the Fermi surface are at 300 K, without spin–orbit coupling. The plasma frequency is Drude's, unscreened. All electrons are taken to have one mean free path λ, which isn't calculated. Correlations that make electrons heavier are left out."], "values": {"plasma_frequency_eV": 2.7, "rms_fermi_velocity_1e5_m_per_s": 4.85, "resistivity_times_mean_free_path_1e-16_ohm_m2": 34.6, "lowest_plasma_frequency_eV": 2.44, "highest_plasma_frequency_eV": 2.82, "resistivity_times_mean_free_path_along_best_axis_1e-16_ohm_m2": 31.9, "resistivity_times_mean_free_path_along_worst_axis_1e-16_ohm_m2": 41.8}, "structure": {"cell": {"a": 4.34, "c": 64.353}, "sites": [["Sn", "3a", 0, 0, 0], ["Sn", "6c", 0, 0, 0.2744], ["Sn", "6c", 0, 0, 0.4524], ["Te", "6c", 0, 0, 0.0855], ["Te", "6c", 0, 0, 0.1897], ["Te", "6c", 0, 0, 0.3617]], "relaxed_in": "r²SCAN+rVV10", "starting_structure": "a calculated one, made by putting other elements into a structure from the Materials Project or the Crystallography Open Database and relaxing it with the learned potential PET-OMat"}, "ground_state": {"method": "r²SCAN+rVV10", "program": "dft", "energy_above_hull_meV_per_atom": 0, "magnetic_order": "none"}, "notes_on_the_results": {"notes": ["The plasma frequency is 2.82 eV in the ab plane and 2.44 along c, with a root mean square of 2.70.", "The resistivity times λ is 31.9 × 10⁻¹⁶ Ω m² in the ab plane and 41.8 along c, with a harmonic mean of 34.6."]}, "run_times": {"this_property": ["r²SCAN+rVV10 single point with band energies, 9 runs (11 atoms, 169 k-points): from 6 s (bands at 30 k-points) to 76 s (bands at 1,260 k-points) on 16 vCPUs (AMD EPYC), summing to 4.2 min.", "BoltzTraP2, band interpolation and Boltzmann transport, 5 runs (11 atoms, 5 bands): from 3 s (30 irreducible k-points) to 10 s (1,260 irreducible k-points) on 4 vCPUs (Intel Xeon), summing to 27 s.", "Together these used 69 vCPU-minutes."]}}